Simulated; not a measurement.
{"formula": "HfAuZn", "space_group": "P-62m", "property": "orbital make-up of the electronic states", "method": {"name": "r²SCAN, with Löwdin's projections of the states", "program": "our DFT code", "known_error": "In our tests on 61 crystals, our DFT code and VASP agreed within 0.05 eV on a centre and 1 point on a share nine times in ten, but another choice of orbitals often changes a share by 10 to 60% of itself, and typically moves a centre by 0.1 eV, or by 0.3 for an early metal's d and 0.7 for a metal's p."}, "notes": ["Our DFT code projects the states on free atoms' orbitals, made orthogonal by Löwdin's method, and our own script averages over energy, so counts and shares are approximate.", "A shell's centre is the mean energy of the middle 80% of its filled states, over all its element's atoms, and its marks are the means around their 10% and 90% points. Its count includes its share of the bonds, so a formally empty shell has one too.", "In our tests against measurement (in arXiv:1505.05245 and arXiv:2007.11150), r²SCAN put the d states of Zn and Cd 1.6 to 3.2 eV too high.", "Energies are from the Fermi level, and states are counted down to −12 eV, or −17 for Hf 5d and Zn 3d. A shell may have gaps between its marks, so its centre is a mean and needn't be a level. Weight in a distant band can pull a mark far out, and the centre too.", "Densities of states are of both spins, and are converged to about 5%, except beside narrow peaks and in dips. Those at the Fermi level are averaged over about 0.1 eV, so beside a steep edge they take in its tail.", "The rest of the states lies in shells that aren't named, such as most elements' outer s, or in no orbital, as between the atoms. Most metals' empty p shells aren't projected on, so their neighbours' counts and shares take in part of that weight.", "These states are calculated without spin–orbit coupling, which would split Au 5d and Hf 5d."], "structure": {"cell": {"a": 7.248, "c": 3.511}, "sites": [["Hf", "3f", 0.3926, 0, 0], ["Au", "1a", 0, 0, 0], ["Au", "2d", "1/3", "2/3", 0.5], ["Zn", "3g", 0.7291, 0, 0.5]], "relaxed_in": "r²SCAN", "starting_structure": "a calculated one from the Open Quantum Materials Database"}, "values": {"filled_shells": {"Hf 5d": {"electrons_per_atom": 3.3, "centre_eV": -2.66, "lower_mark_eV": -6.8, "upper_mark_eV": -0.4}, "Au 5d": {"electrons_per_atom": 9.5, "centre_eV": -5.77, "lower_mark_eV": -7.2, "upper_mark_eV": -4.6}, "Zn 3d": {"electrons_per_atom": 9.9, "centre_eV": -7.51, "lower_mark_eV": -7.8, "upper_mark_eV": -6.4}}, "states_at_the_fermi_level_per_eV_per_atom": 0.24, "mean_states_per_eV_per_atom_in_ranges_from_the_fermi_level": {"−1.5 to 0 eV": 0.55, "−0.3 to 0 eV": 0.4, "0 to 0.3 eV": 0.34, "0 to 1.5 eV": 0.53}, "shares_at_the_fermi_level_percent": {"Hf 5d": 68, "Au 5d": 8, "Zn 3d": 1, "the rest": 23}, "states_at_the_fermi_level_per_eV_per_atom_of_its_element": {"Hf 5d": 0.48, "Au 5d": 0.054, "Zn 3d": 0.005}}, "ground_state": {"method": "r²SCAN", "program": "our DFT code", "energy_above_hull_meV_per_atom": 0, "magnetic_order": "none"}, "notes_on_the_results": {"notes": ["Within 1.5 eV of the Fermi level the density of states, per eV and atom and averaged over about 0.1 eV, is highest (0.82) at +1.00 eV. Within 1.5 eV of the Fermi level it is lowest (0.24) at the Fermi level."]}, "run_times": {"this_property": ["Our DFT code, r²SCAN single point with density of states (9 atoms, 360 k-points, 2,299-point k-mesh for the density of states): 36 s on 16 vCPUs (AMD EPYC)."]}}